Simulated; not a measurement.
{"formula": "RbGe3As3", "space_group": "Pnma", "property": "point defect", "of": {"defect": "S on As's site", "site": ["As", "4c", 0.1156, 0.25, 0.4164]}, "method": {"name": "r²SCAN+rVV10 supercell at one k-point, searched from several starting structures in PBEsol, corrected for its size, and set against HSE06's band edges", "program": "VASP 6.6.1, with our DFT code for the band edges and the permittivity, and pydefect 0.10.1 for the correction"}, "notes": ["Charges from +1 to −1 were calculated, in a supercell of 84 atoms whose images lie 10.0 Å apart. There, at one mean-value k-point, away from Γ, VASP relaxed 13 defect structures with PBEsol, and then, with r²SCAN+rVV10, the best at each charge that the defect held. A relaxation stops, often at its first step in the second functional, once it is predicted to gain under 4 meV more in the first or 8 meV in the second, and that gain is counted. One that runs out of steps may have up to 50 meV left. The size correction (after Kumagai and Oba) uses a static permittivity of 9.3 to 14.5 by axis. Of three sites it is on the one that is lowest at a charge of +1, by 0.39 and 0.45 eV in PBEsol. Its other charges were started only there, and on another site its levels may differ.", "Only the nearest neighbours are listed, so longer bonds may be left out."], "caution": "The crystal's structure or ground state is in some doubt; see the notes after the results.", "values": {"host_band_gap_eV": 1.22, "stable_charges": [1, -1], "transition_levels": [{"charges": "+1/-1", "above_valence_band_eV": 0.73, "below_conduction_band_eV": 0.49}], "formation_energy_with_fermi_level_at_valence_band_top_eV": {"+1": 0.59, "0": 1.49, "-1": 2.06}, "formation_energy_with_fermi_level_in_mid_gap_eV": 1.21, "growth_for_these_energies": {"favours_the_defect": "most", "chemical_potentials_from_elements_at_0_K_eV": {"S": -1.4, "As": -0.11}, "in_equilibrium_with": ["elemental Ge", "solid GeAs from the Materials Project", "solid Rb₃GeS₃ (structure by analogy)"]}, "capture_of_a_carrier": {"charge_before": 0, "captures": "electron", "zero_phonon_line_eV": 0.65, "relaxation_energy_eV": 0.56, "mean_phonon_energy_meV": 14, "huang_rhys_factor": 39.9, "classical_barrier_to_nonradiative_capture_eV": 0.0, "emission_peak_if_radiative_eV": null, "emission_width_at_300_K_eV": null}}, "structure": {"cell": {"a": 9.999, "b": 3.823, "c": 19.118}, "sites": [["Rb", "4c", 0.2265, 0.25, 0.0424], ["Ge", "4c", 0.0181, 0.25, 0.6336], ["Ge", "4c", 0.311, 0.25, 0.342], ["Ge", "4c", 0.4117, 0.25, 0.7446], ["As", "4c", 0.0409, 0.25, 0.8663], ["As", "4c", 0.1156, 0.25, 0.4164], ["As", "4c", 0.2406, 0.25, 0.2209]], "relaxed_in": "r²SCAN+rVV10", "starting_structure": "a calculated one from the Materials Project"}, "ground_state": {"method": "r²SCAN+rVV10", "program": "our DFT code", "energy_above_hull_meV_per_atom": 0, "magnetic_order": "none"}, "notes_on_the_results": {"notes": ["Aligned by the mean electrostatic potential, HSE06's valence-band top lies 0.09 eV below r²SCAN+rVV10's, and its conduction-band bottom 0.19 eV above r²SCAN+rVV10's, whose gap is 0.94 eV with the supercell's settings. Unless it is said below, a deep level stays put while those edges move, so its depth changes by that edge's shift.", "The level (+1/−1) takes more than one electron at once (negative U), and there the charge 0 lies 0.16 eV higher.", "At a charge of +1, it has 3 Ge at 2.31 to 2.53 Å, where As had 3 Ge at 2.42 to 2.52 Å. At a charge of −1, it has 2 Ge at 2.38 Å, where As had 3 Ge at 2.42 to 2.52 Å (of which 1 Ge is now 2.97 Å away), and lies 0.8 Å off the site.", "At a charge of 0 the defect can capture an electron from the conduction-band bottom, which frees 0.65 eV. The atoms then move, by 6.4 amu^½ Å in mass-weighted distance, and give 0.56 eV to phonons, so the emission peaks at 0.09 eV. By the forces that set off that motion, the phonons' mean energy is 14 meV, and so the Huang–Rhys factor is 40. That makes the band 0.21 eV wide at half its height in the cold, and 0.41 eV at 300 K. The two states' parabolas cross 0.00 eV up, which is the classical barrier to capture without light. Any error in HSE06's gap passes into these energies. This capture is at the level (0/−1), 0.57 eV above the valence-band top and 0.65 eV below the conduction-band bottom. That isn't among the levels above, since the state at a charge of 0 misses being stable by 0.16 eV where it comes nearest. In that state, with one unpaired electron and 58% of the atoms' spin on one Ge, one S and one As, it has 3 Ge at 2.44 to 2.54 Å, where As had 3 Ge at 2.42 to 2.52 Å, and lies 0.3 Å off the site. Stiff modes rule the phonons' mean energy, so the Huang–Rhys factor is a lower bound. By these energies so much of what the capture frees goes to phonons that it would hardly give light, so its peak and width are only for information. In our tests in GaN, this method's emission peaks were 0.15 to 0.9 eV too low.", "The remaining notes are on the crystal's structure and ground state.", "At its size, the gap in r²SCAN+rVV10 is typically 20 to 40% too narrow, by our tests, and can be under half the real one."], "on_the_method": {"known_error": "Twenty donors' levels were 0.15 eV from measured ones on average, but the seven deeper than 0.1 eV were 0.4 off and the worst 1.4; formation energies were 0.5 eV off for Schottky and Frenkel pairs, nearly all in halides, and a like calculation of neutral oxygen vacancies was 0.8 eV off."}}, "run_times": {"this_property": ["Our DFT code, r²SCAN single point (28 atoms, 12 k-points): 31 s on 4 vCPUs (Intel Xeon Platinum 8488C).", "Our DFT code, r²SCAN single point (28 atoms, 72 k-points): 12 s on 16 vCPUs (AMD EPYC).", "Our DFT code, r²SCAN single point with band energies, 2 runs (28 atoms): 16 s (32 k-points, bands at 4 k-points) and 25 s (12 k-points, bands at 46 k-points) on 16 vCPUs (AMD EPYC).", "Our DFT code, r²SCAN single point with band energies, 2 runs (28 atoms, 12 k-points): 27 s (bands at 15 k-points) and 34 s (bands at 7 k-points) on 4 vCPUs (Intel Xeon 6975P-C).", "Our DFT code, HSE06 single point with band energies (28 atoms, 18 k-points, bands at 4 k-points): 6.1 min on 32 vCPUs (AMD EPYC).", "Our DFT code, r²SCAN DFPT Γ-point phonons, permittivity and Born charges with their ground state (28 atoms, 32 k-points, 216-point k-mesh for the density and further k-points of its own for the field's response): 5.0 min on 32 vCPUs (AMD EPYC).", "pydefect, finite-size charge corrections, 14 runs: 2 to 4 s each on 4 vCPUs, summing to 42 s.", "Its runs, timed or not, include those on the perfect crystal, and any on an element, but not those behind its hull of competing phases."]}}